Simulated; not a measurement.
{"formula": "BaSnCl6", "space_group": "Cc", "property": "electric field gradients and quadrupole couplings", "method": {"name": "r²SCAN+rVV10", "program": "dft", "known_error": "In our tests on 74 crystals, 83 quadrupole couplings of various elements lay typically 10% from the measured ones, and within 25% four times in five, though small ones can be far off."}, "notes": ["The gradients are for atoms at rest. Vzz is the tensor's principal value of largest size. A coupling is the size of eQVzz/h, for the isotope's tabulated quadrupole moment Q (Stone, IAEA, INDC(NDS)-0833, 2021). A site's number counts its element's sites in the structure's order.", "Spin–orbit coupling is left out, which can move the gradients at and beside Sn. In our tests it moved some heavy elements' by next to nothing, and Bi's in Bi₂Se₃ by over half.", "The remaining notes are on the crystal's structure and ground state.", "The gap of a halide in r²SCAN+rVV10 is typically 25 to 35% too narrow, by our tests."], "caution": "The crystal's structure or ground state is in some doubt; see the notes after the results.", "structure": {"cell": {"a": 6.981, "b": 11.89, "c": 11.936, "beta": 106.58}, "sites": [["Ba", "4a", 0, 0.1018, 0], ["Sn", "4a", 0.0462, 0.4364, 0.1026], ["Cl", "4a", 0.046, 0.2688, 0.2169], ["Cl", "4a", 0.0482, 0.3962, 0.4836], ["Cl", "4a", 0.2188, 0.3333, 0.9803], ["Cl", "4a", 0.2255, 0.1213, 0.4688], ["Cl", "4a", 0.3803, 0.4887, 0.2303], ["Cl", "4a", 0.3745, 0.0472, 0.2132]], "relaxed_in": "r²SCAN+rVV10", "starting_structure": "a guess, made by putting other elements into another crystal's structure, and relaxing or resizing it with learned potentials"}, "values": {"sites": {"Ba": {"Vzz_1e21_V_per_m2": 4.99, "asymmetry": 0.4, "isotope": "137Ba", "quadrupole_coupling_size_MHz": 28.5, "highest_NQR_line_MHz": 14.6}, "Sn": {"Vzz_1e21_V_per_m2": 3.08, "asymmetry": 0.39}, "Cl1": {"Vzz_1e21_V_per_m2": 17.0, "asymmetry": 0.3, "Vzz_axis": "towards a neighbouring Sn", "isotope": "35Cl", "quadrupole_coupling_size_MHz": 33.5, "highest_NQR_line_MHz": 17.0}, "Cl2": {"Vzz_1e21_V_per_m2": 15.7, "asymmetry": 0.51, "Vzz_axis": "towards a neighbouring Sn", "isotope": "35Cl", "quadrupole_coupling_size_MHz": 31.0, "highest_NQR_line_MHz": 16.2}, "Cl3": {"Vzz_1e21_V_per_m2": 15.3, "asymmetry": 0.55, "Vzz_axis": "towards a neighbouring Sn", "isotope": "35Cl", "quadrupole_coupling_size_MHz": 30.2, "highest_NQR_line_MHz": 15.8}, "Cl4": {"Vzz_1e21_V_per_m2": 14.9, "asymmetry": 0.51, "Vzz_axis": "towards a neighbouring Sn", "isotope": "35Cl", "quadrupole_coupling_size_MHz": 29.5, "highest_NQR_line_MHz": 15.4}, "Cl5": {"Vzz_1e21_V_per_m2": 14.5, "asymmetry": 0.52, "Vzz_axis": "towards a neighbouring Sn", "isotope": "35Cl", "quadrupole_coupling_size_MHz": 28.7, "highest_NQR_line_MHz": 15.0}, "Cl6": {"Vzz_1e21_V_per_m2": 17.7, "asymmetry": 0.28, "Vzz_axis": "towards a neighbouring Sn", "isotope": "35Cl", "quadrupole_coupling_size_MHz": 35.0, "highest_NQR_line_MHz": 17.7}}}, "ground_state": {"method": "r²SCAN+rVV10", "program": "dft", "energy_above_hull_meV_per_atom": 36, "magnetic_order": "none"}, "notes_on_the_results": {"notes": ["By Löwdin's projections, Cl1's p orbital along the axis of Vzz holds 1.60 electrons, and the two across it 1.90 each on average; Cl2's p orbital along the axis of Vzz holds 1.62 electrons, and the two across it 1.90 each on average; Cl6's p orbital along the axis of Vzz holds 1.60 electrons, and the two across it 1.91 each on average. These counts move charge from anions to cations, so they compare only between sites with like neighbours, and to about 0.03 electron. In our tests such counts followed large changes of a gradient, but not always those of about 10%.", "The remaining notes are on the crystal's structure and ground state.", "The crystal lies 36 meV per atom above another structure of this formula, one from our own calculations in space group C2/c."]}, "run_times": {"this_property": ["r²SCAN+rVV10 single point with electric field gradients (16 atoms, 96 k-points): 29 s on 16 vCPUs (Intel Xeon).", "r²SCAN+rVV10 single point (16 atoms, 96 k-points): 38 s on 16 vCPUs (Intel Xeon).", "Together these used 18 vCPU-minutes."]}}